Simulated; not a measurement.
{"formula": "NbV3Ru4", "space_group": "P4/mmm", "property": "electric field gradients and quadrupole couplings", "method": {"name": "r²SCAN", "program": "dft", "known_error": "In our tests on 74 crystals, none a known magnet or with a U, 83 quadrupole couplings lay typically 10% from the measured ones, but small ones can be far off, and in four salts with nearly degenerate d orbitals Fe's Mössbauer splittings were mostly 1.6 to 3 times too large."}, "notes": ["The gradients are for atoms at rest. Vzz is the tensor's principal value of largest size. A coupling is the size of eQVzz/h, for the isotope's tabulated quadrupole moment Q (Stone, IAEA, INDC(NDS)-0833, 2021). A site's number counts its element's sites in the structure's order.", "The gradients are those of the magnetic state, whose order, uneven filling of the orbitals or slight distortion can give a site a gradient or an asymmetry that the structure's symmetry forbids. Where it makes a site's atoms differ, the largest is given. An NQR line leaves out the hyperfine field of that order, which would split it.", "The remaining notes are on the crystal's structure and ground state.", "r²SCAN can give a metal moments that are too large, or that the real one lacks, and can choose the wrong order."], "caution": "The crystal's structure or ground state is in some doubt; see the notes after the results.", "structure": {"cell": {"a": 2.946, "c": 12.925}, "sites": [["Nb", "1a", 0, 0, 0], ["V", "1b", 0, 0, 0.5], ["V", "2g", 0, 0, 0.2595], ["Ru", "2h", 0.5, 0.5, 0.1554], ["Ru", "2h", 0.5, 0.5, 0.3829]], "relaxed_in": "r²SCAN", "starting_structure": "a guess, made by putting other elements into another crystal's structure, and relaxing or resizing it with learned potentials"}, "values": {"sites": {"Nb": {"Vzz_1e21_V_per_m2": -2.69, "asymmetry": 0.0, "Vzz_axis": "along c", "isotope": "93Nb", "quadrupole_coupling_size_MHz": 20.8, "highest_NQR_line_MHz": 3.47}, "V1": {"Vzz_1e21_V_per_m2": 0.82, "asymmetry": 0.0, "isotope": "51V", "quadrupole_coupling_size_MHz": 1.03, "highest_NQR_line_MHz": 0.22}, "V2": {"Vzz_1e21_V_per_m2": 0.98, "asymmetry": 0.0, "isotope": "51V", "quadrupole_coupling_size_MHz": 1.23, "highest_NQR_line_MHz": 0.263}, "Ru1": {"Vzz_1e21_V_per_m2": -5.0, "asymmetry": 0.0, "isotope": "101Ru", "quadrupole_coupling_size_MHz": 55.6, "highest_NQR_line_MHz": 16.7}, "Ru2": {"Vzz_1e21_V_per_m2": 1.47, "asymmetry": 0.0, "isotope": "101Ru", "quadrupole_coupling_size_MHz": 16.3, "highest_NQR_line_MHz": 4.89}}}, "ground_state": {"method": "r²SCAN", "program": "dft", "energy_above_hull_meV_per_atom": 21, "magnetic_order": "antiferromagnetic", "kind_of_order_is_decided_in_this_method": false}, "notes_on_the_results": {"notes": ["By Löwdin's projections, Nb's d orbitals hold 4.23 electrons, and dxy + dx²−y² − (dxz + dyz)/2 − dz² is +0.05, with z along the axis of Vzz. These counts move charge from anions to cations, so they compare only between sites with like neighbours, and to about 0.03 electron. A positive imbalance makes Vzz more positive, but uneven p orbitals, which aren't counted, often outweigh it.", "At V1, V2, Ru1 and Ru2, a coarser mesh of k-points may change the gradient by up to a quarter, or by 0.04 × 10²¹ V/m² where it is small.", "The remaining notes are on the crystal's structure and ground state.", "The magnetic order is undecided, since the lowest states are too close to rank with confidence."]}, "run_times": {"this_property": ["r²SCAN single point with electric field gradients, 2 runs (16 atoms, spin-polarised): 39 s (392 k-points) and 49 s (900 k-points) on 16 vCPUs (AMD EPYC).", "r²SCAN single point (16 atoms, 392 k-points, spin-polarised): 45 s on 16 vCPUs (AMD EPYC).", "Together these used 35 vCPU-minutes."]}}